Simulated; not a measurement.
{"formula": "YSc2Rh9", "space_group": "R-3m", "property": "electric field gradients and quadrupole couplings", "method": {"name": "r²SCAN", "program": "dft", "known_error": "In our tests on 74 crystals, 83 quadrupole couplings of various elements lay typically 10% from the measured ones, and within 25% four times in five, though small ones can be far off."}, "notes": ["The gradients are for atoms at rest. Vzz is the tensor's principal value of largest size. A coupling is the size of eQVzz/h, for the isotope's tabulated quadrupole moment Q (Stone, IAEA, INDC(NDS)-0833, 2021). A site's number counts its element's sites in the structure's order."], "caution": "Some of these results are doubtful; see the notes after them.", "structure": {"cell": {"a": 5.151, "c": 25.651}, "sites": [["Y", "3a", 0, 0, 0], ["Sc", "6c", 0, 0, 0.1398], ["Rh", "3b", 0, 0, 0.5], ["Rh", "6c", 0, 0, 0.3333], ["Rh", "18h", 0.1656, 0.8344, 0.2489]], "relaxed_in": "r²SCAN", "starting_structure": "a calculated one from the Alexandria database"}, "values": {"sites": {"Y": {"Vzz_1e21_V_per_m2": 7.43, "asymmetry": 0.0}, "Sc": {"Vzz_1e21_V_per_m2": 1.12, "asymmetry": 0.0, "Vzz_axis": "along c", "isotope": "45Sc", "quadrupole_coupling_size_MHz": 5.98, "highest_NQR_line_MHz": 1.28}, "Rh1": {"Vzz_1e21_V_per_m2": -2.29, "asymmetry": 0.0}, "Rh2": {"Vzz_1e21_V_per_m2": 2.44, "asymmetry": 0.0}, "Rh3": {"Vzz_1e21_V_per_m2": -1.47, "asymmetry": 0.14}}}, "ground_state": {"method": "r²SCAN", "program": "dft", "energy_above_hull_meV_per_atom": 67, "magnetic_order": "none"}, "notes_on_the_results": {"notes": ["At Y, Rh1, Rh2 and Rh3, a coarser mesh of k-points may change the gradient by up to a quarter, or by 0.04 × 10²¹ V/m² where it is small."]}, "run_times": {"this_property": ["r²SCAN single point with electric field gradients (12 atoms, 1,323 k-points): 26 s on 16 vCPUs (Intel Xeon).", "r²SCAN single point with electric field gradients (12 atoms, 500 k-points): 28 s on 4 vCPUs (Intel Xeon).", "Together these used 8.8 vCPU-minutes."]}}